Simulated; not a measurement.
{"material": "amorphous Al₆₀Hf₄₀ oxide", "family": "amorphous high-κ oxides", "design": {"base": "Hf", "second": "Al", "second_percent": 60, "third": null, "third_percent": 0, "fourth": null, "fourth_percent": 0, "nitrogen": 0}, "nominal_atomic_percent": {"Al": 22.22, "Hf": 14.81, "O": 62.96}, "method": "One cell of this glass, which learned potentials quenched from the melt and DFT then relaxed. One cell's values scatter about the glass's. Springs kept the hot anions from pairing. So fast a quench leaves more disorder than a real glass has, and the composition may really crystallise or unmix. VASP then calculated the cells in r²SCAN+rVV10 at one k-point, without spin. A cell counts as relaxed if no force is over 0.15 eV/Å. A learned potential proposes how the ions follow a strain or a field, and directions in which it slides are pinned. That can leave one cell's modulus a fifth too high. The moduli are Voigt's averages, an upper bound. Neighbours are counted within 1.32 times the cation's usual distance to its three nearest anions, and their means are over the cations. The mean bond length averages each kind of bond's median. The formation energy is from the elements' crystals and molecules, whose runs had their own cutoff and k-meshes, with no correction. The electrons' responses are plain r²SCAN's. The spectrum is of independent electrons on a finer mesh, with the empty bands raised by HSE06's shift. Tauc's line is fitted where α is 30,000 to 200,000 per cm, and no gap is given where it ends well below the cells' lowest transitions. The index is at 633 nm, from ε∞ in a finite field, with that spectrum's dispersion.", "check_against_measurements": {"summary": "Against measurements on dense films and bulk glasses of oxides and oxynitrides, this method's mean error, and its root-mean-square error in a change, were: density 1% low and 5% (45 cases); Young's modulus 18% low and 21% (29 cases); index 1% high and 3% (34 cases); dielectric constant κ 3% low and 37% (76 cases); Tauc gap 13% low and 23% (31 cases, and 1 with no value). Over amorphous materials of all sorts, they were 1% high and 2% for 50 bond lengths, and 1% high and 13% for 53 coordination numbers. No formation energy or thermal conductivity was compared.", "properties": {"density": {"bar": "met", "least_change_taken_as_resolved": "12%"}, "Young's modulus": {"bar": "missed, with an error in a change of 21% (23% among films), against a bar of 11% and 64% for predicting no change", "least_change_taken_as_resolved": "26%"}, "refractive index": {"bar": "missed, with an error in a change of 4.1% among films, against a bar of 3.5% and 19% for predicting no change", "least_change_taken_as_resolved": "7%"}, "dielectric constant κ": {"bar": "missed, with an error in a change of 37% (45% among films), against a bar of 15% and 90% for predicting no change", "least_change_taken_as_resolved": "57%"}, "Tauc gap": {"bar": "missed, with an error in a change of 23%, against a bar of 9% and 39% for predicting no change", "least_change_taken_as_resolved": "26%"}, "mean bond length": {"bar": "missed, with an error in a change of 2.7% among films, against a bar of 2% and 22% for predicting no change", "least_change_taken_as_resolved": "4%"}, "mean coordination number": {"bar": "missed, with an error in a change of 13% (15% among films), against a bar of 10% and 69% for predicting no change", "least_change_taken_as_resolved": "17%"}}}, "atoms_in_the_cell": {"Al": 22, "Hf": 15, "O": 63}, "density_g_per_cm3": 6.188, "youngs_modulus_gpa": 179.596, "mean_coordination": 5.459, "mean_bond_length_angstrom": 1.961, "formation_energy_ev_per_atom": -3.451, "static_dielectric_constant": 12.177, "refractive_index": 1.867, "tauc_gap_ev": 5.796, "bulk_modulus_gpa": 141.526, "shear_modulus_gpa": 69.692, "electronic_dielectric_constant": 3.41, "hse06_gap_between_levels_at_gamma_ev": 5.577, "failures": [], "structure_from_the_learned_potential": {"cubic_cell_side_angstrom": 10.472, "positions_angstrom": {"Al": [[7.625, 8.977, 6.672], [8.046, 2.166, 0.07], [1.759, 7.315, 3.643], [9.16, 2.511, 3.035], [9.707, 0.701, 5.542], [3.161, 3.26, 1.082], [2.709, 0.936, 9.082], [1.409, 1.46, 3.062], [5.815, 3.743, 7.964], [6.956, 9.881, 1.554], [4.488, 8.804, 2.216], [0.082, 1.096, 0.259], [10.078, 5.526, 4.069], [10.385, 7.941, 6.564], [6.112, 4.332, 0.318], [6.357, 10.43, 4.479], [8.557, 5.156, 10.373], [10.32, 2.072, 7.98], [4.656, 5.39, 4.154], [3.089, 5.035, 6.791], [0.74, 4.523, 1.785], [8.224, 3.405, 5.719]], "Hf": [[6.349, 7.058, 9.52], [4.524, 8.062, 5.346], [2.814, 8.102, 8.682], [8.29, 6.023, 7.055], [5.821, 2.664, 3.184], [8.467, 9.836, 9.316], [6.907, 6.6, 2.731], [3.335, 2.522, 5.637], [1.996, 10.035, 6.051], [5.153, 1.244, 0.192], [1.193, 8.993, 0.924], [5.273, 0.418, 7.386], [0.79, 5.415, 9.073], [9.296, 8.466, 3.934], [3.4, 6.337, 1.052]], "O": [[2.189, 9.727, 9.706], [3.14, 1.084, 7.214], [9.887, 4.075, 2.972], [8.819, 6.562, 3.31], [3.441, 2.238, 10.106], [2.389, 1.049, 4.498], [0.128, 3.798, 8.317], [7.766, 2.789, 4.112], [7.251, 0.578, 0.21], [10.245, 6.433, 7.586], [2.862, 8.302, 1.885], [4.315, 3.61, 4.264], [7.157, 5.737, 0.824], [5.709, 5.024, 9.182], [9.02, 2.093, 6.523], [6.735, 0.731, 2.903], [4.483, 4.575, 1.021], [3.827, 9.074, 7.049], [5.893, 6.814, 4.45], [7.121, 4.255, 6.855], [0.397, 7.004, 4.939], [4.984, 9.343, 3.776], [7.065, 10.228, 7.917], [3.424, 6.239, 3.155], [7.649, 8.708, 2.695], [9.213, 8.972, 7.687], [8.169, 10.176, 5.109], [9.16, 4.882, 5.5], [4.423, 0.059, 9.17], [2.504, 5.992, 8.129], [0.593, 0.902, 6.779], [8.267, 6.232, 9.074], [7.313, 8.578, 10.43], [2.634, 8.521, 4.707], [4.322, 7.308, 9.795], [8.555, 7.642, 5.775], [2.042, 3.924, 5.914], [3.936, 6.109, 5.724], [9.352, 2.038, 1.303], [9.958, 9.822, 0.216], [6.027, 9.355, 5.928], [1.395, 8.536, 7.307], [6.714, 7.436, 7.575], [7.81, 3.717, 9.836], [1.736, 3.015, 2.213], [1.074, 1.577, 9.341], [9.15, 1.386, 9.282], [6.137, 4.744, 3.136], [1.283, 0.52, 1.561], [0.076, 9.498, 5.305], [2.116, 4.741, 0.481], [10.238, 1.396, 3.887], [5.411, 1.343, 5.346], [4.293, 3.749, 7.096], [1.614, 7.258, 10.264], [1.004, 5.892, 2.844], [4.276, 2.029, 1.971], [6.505, 2.778, 1.123], [0.436, 8.481, 2.743], [5.199, 9.948, 1.159], [10.168, 5.12, 0.403], [5.851, 2.092, 8.604], [5.301, 7.319, 1.668]]}}, "structure_relaxed_by_dft": {"cubic_cell_side_angstrom": 10.472, "positions_angstrom": {"Al": [[7.625, 8.975, 6.683], [8.038, 2.161, 0.065], [1.76, 7.325, 3.641], [9.161, 2.514, 3.033], [9.708, 0.706, 5.54], [3.16, 3.261, 1.075], [2.7, 0.938, 9.08], [1.416, 1.461, 3.058], [5.812, 3.738, 7.97], [6.952, 9.879, 1.551], [4.488, 8.797, 2.209], [0.08, 1.093, 0.262], [10.088, 5.531, 4.074], [10.387, 7.948, 6.57], [6.111, 4.332, 0.33], [6.357, 10.423, 4.477], [8.562, 5.151, 10.376], [10.314, 2.071, 7.978], [4.669, 5.386, 4.147], [3.089, 5.037, 6.794], [0.741, 4.531, 1.782], [8.221, 3.41, 5.72]], "Hf": [[6.349, 7.049, 9.539], [4.532, 8.049, 5.339], [2.823, 8.118, 8.679], [8.281, 6.024, 7.055], [5.82, 2.672, 3.173], [8.464, 9.838, 9.319], [6.918, 6.606, 2.725], [3.329, 2.525, 5.643], [2.002, 10.038, 6.044], [5.145, 1.239, 0.185], [1.185, 8.983, 0.921], [5.271, 0.405, 7.377], [0.787, 5.427, 9.065], [9.297, 8.471, 3.942], [3.393, 6.34, 1.044]], "O": [[2.174, 9.731, 9.702], [3.129, 1.077, 7.216], [9.886, 4.083, 2.969], [8.826, 6.567, 3.318], [3.432, 2.238, 10.1], [2.394, 1.049, 4.49], [0.121, 3.798, 8.32], [7.766, 2.79, 4.111], [7.246, 0.575, 0.208], [10.237, 6.446, 7.589], [2.861, 8.307, 1.876], [4.326, 3.609, 4.269], [7.164, 5.735, 0.827], [5.711, 5.019, 9.189], [9.011, 2.091, 6.523], [6.728, 0.733, 2.901], [4.481, 4.576, 1.023], [3.84, 9.073, 7.045], [5.91, 6.803, 4.446], [7.113, 4.252, 6.853], [0.395, 7.015, 4.94], [4.996, 9.328, 3.77], [7.05, 10.209, 7.934], [3.447, 6.265, 3.16], [7.649, 8.713, 2.697], [9.22, 8.987, 7.681], [8.172, 10.18, 5.105], [9.164, 4.886, 5.504], [4.408, 0.053, 9.168], [2.504, 5.994, 8.129], [0.595, 0.913, 6.771], [8.264, 6.221, 9.073], [7.32, 8.575, 10.449], [2.64, 8.519, 4.706], [4.318, 7.296, 9.793], [8.551, 7.645, 5.779], [2.038, 3.936, 5.906], [3.952, 6.098, 5.728], [9.347, 2.031, 1.302], [9.951, 9.82, 0.224], [6.035, 9.343, 5.924], [1.404, 8.534, 7.305], [6.708, 7.435, 7.586], [7.81, 3.716, 9.843], [1.735, 3.02, 2.214], [1.061, 1.571, 9.338], [9.137, 1.381, 9.275], [6.142, 4.741, 3.116], [1.29, 0.519, 1.558], [0.081, 9.501, 5.308], [2.117, 4.738, 0.48], [10.244, 1.399, 3.884], [5.395, 1.328, 5.375], [4.283, 3.743, 7.106], [1.618, 7.256, 10.263], [1.016, 5.898, 2.844], [4.271, 2.031, 1.965], [6.503, 2.771, 1.12], [0.44, 8.486, 2.746], [5.194, 9.947, 1.159], [10.173, 5.14, 0.406], [5.851, 2.085, 8.61], [5.308, 7.318, 1.653]]}}, "run_times": ["melt and quench on the learned potential PET-MAD-S 1.6, 6 runs (97 to 100 atoms): 4,999 to 7,017 s each on 4 vCPUs (AMD EPYC).", "r²SCAN+rVV10 relaxation in VASP, 6 runs (97 to 100 atoms): 227 to 526 s each on 16 vCPUs (AMD EPYC, Intel Xeon).", "r²SCAN response to a field in VASP, 4 runs (97 to 100 atoms): 585 to 1,465 s each on 16 vCPUs (AMD EPYC, Intel Xeon).", "r²SCAN+rVV10 force constants in VASP, 4 runs (97 to 100 atoms): 423 to 806 s each on 16 vCPUs (AMD EPYC, Intel Xeon).", "r²SCAN+rVV10 elastic constants in VASP, 6 runs (97 to 100 atoms): 696 to 1,284 s each on 16 vCPUs (AMD EPYC, Intel Xeon).", "HSE06 levels in VASP, 4 runs (97 to 100 atoms): 119 to 216 s each on 16 vCPUs (AMD EPYC, Intel Xeon).", "r²SCAN optical spectrum in VASP, 4 runs (97 to 100 atoms): 352 to 1,046 s each on 16 vCPUs (AMD EPYC, Intel Xeon)."]}